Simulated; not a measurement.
{"formula": "LiBeGaCl4", "space_group": "P2_1/m", "property": "band gap", "method": {"name": "HSE06, without phonons or spin–orbit coupling, but for the values that name the coupling", "program": "dft"}, "notes": ["HSE06's band edges were sought on its k-mesh, at points where the ground state's bands lie at or near their edges, and where its own levels pointed to a narrower gap. So a place that symmetry doesn't fix is usually taken from those bands, and is only rough.", "Coordinates of k are in the reciprocal axes of the conventional cell."], "caution": "The crystal's structure or ground state is in some doubt; see the notes after the results.", "values": {"band_gap_eV": 4.86, "gap_type": "indirect", "valence_top_at": "near k = (0, 0.3, 0.5)", "conduction_bottom_at": "Γ", "least_direct_gap_eV": 5.23, "least_direct_gap_at": "near k = (0, 0.39, 0.5)", "band_gap_with_spin_orbit_eV": 4.86}, "structure": {"cell": {"a": 5.954, "b": 6.597, "c": 8.384, "beta": 114.61}, "sites": [["Li", "2e", 0.1654, 0.25, 0.417], ["Be", "2e", 0.6037, 0.25, 0.317], ["Ga", "2e", 0.6375, 0.25, 0.9037], ["Cl", "2e", 0.248, 0.25, 0.1442], ["Cl", "2e", 0.6181, 0.25, 0.5631], ["Cl", "4f", 0.213, 0.5067, 0.7171]], "relaxed_in": "r²SCAN+rVV10", "starting_structure": "a calculated one from the Alexandria database"}, "ground_state": {"method": "r²SCAN+rVV10", "program": "dft", "energy_above_hull_meV_per_atom": 94, "band_gap_eV": 4.19, "magnetic_order": "none"}, "notes_on_the_results": {"notes": ["Spin–orbit coupling doesn't change the gap in r²SCAN on this structure, and so is taken not to change HSE06's.", "The remaining notes are on the crystal's structure and ground state.", "The crystal's relaxation moved far from the starting structure."], "on_the_method": {"known_error": "In our tests on ten ionic halides to which it gave 4 to 6 eV, HSE06 was 1.1 to 2.6 eV narrower than the measured band gap."}}, "run_times": {"this_property": ["HSE06 single point with band energies (14 atoms, 24 k-points, bands at 8 k-points): 33 s on 16 vCPUs (Intel Xeon).", "r²SCAN single point (14 atoms, 30 k-points): 9 s on 4 vCPUs (Intel Xeon).", "r²SCAN single point (14 atoms, 150 k-points): 6 s on 16 vCPUs (AMD EPYC).", "r²SCAN single point with band energies, 2 runs (14 atoms, 30 k-points): 5 s (bands at 64 k-points) and 18 s (bands at 100 k-points) on 16 vCPUs.", "r²SCAN single point with band energies (14 atoms, 30 k-points, bands at 34 k-points): 18 s on 4 vCPUs (Intel Xeon).", "r²SCAN+SOC single point with band energies (14 atoms, 30 k-points, with a search for the band edges over many further k-points): 18 s on 16 vCPUs (Intel Xeon).", "Together these used 23 vCPU-minutes.", "Of these, the runs added for a study of the band edges with spin–orbit coupling (methods run: r²SCAN, r²SCAN+SOC) used 14 vCPU-minutes.", "A calculation may also rest on runs that weren't added for it."]}}